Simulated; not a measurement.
{"formula": "GdCoH3", "space_group": "Cmcm", "property": "relaxed structure and formation energy", "method": {"name": "r²SCAN", "program": "dft", "known_error": "On compounds other than oxides and halides in our tests, it missed measured formation enthalpies by 0.06 eV per atom and volumes by 1.6% on average. Its competing phases and elements may have used any of our builds. Put on one zero, their energies agreed within 0.13 meV per atom in nine of ten, but about one magnetic run in fifty ended in another state."}, "notes": ["A learned potential took the relaxation's first steps, and DFT finished it. No distortion of lower symmetry was looked for, except any that an order of spins or orbitals brings, so the crystal may be unstable against one.", "The hull is built from a list of measured and predicted phases of these elements, in the same method. Most of those were relaxed by a learned potential and then loosely by DFT, which in a few left the potential's cell as it was.", "In our tests the cohesive energies of 22 transition metals missed by 0.4 eV per atom on average, and a compound carries its elements' errors in proportion.", "The formation energy leaves out zero-point energy, which matters with so much hydrogen.", "A label such as H1 counts that element's sites, in the structure's order.", "Our list of phases has no other structure of this formula, so none was compared.", "Its gap is called direct or indirect in the zone of the magnetic cell, which is twice as large as the crystal's primitive cell and folds its bands.", "r²SCAN can choose the wrong magnetic order, or give one to a crystal that really has none.", "r²SCAN puts the magnetic metals Cr, Fe and Co too low in energy beside many of their compounds, so this crystal's energy above the hull may be too high."], "caution": "Some of these results are doubtful; see the notes after them.", "structure": {"cell": {"a": 3.75, "b": 11.238, "c": 4.579}, "sites": [["Gd", "4c", 0, 0.1321, 0.25], ["Co", "4c", 0, 0.4194, 0.25], ["H", "4c", 0, 0.9236, 0.25], ["H", "8f", 0, 0.3176, 0.0059]], "relaxed_in": "r²SCAN", "before_relaxation": {"source": "a calculated one from the Open Quantum Materials Database", "space_group": "Cmcm", "cell": {"a": 3.659, "b": 11.111, "c": 4.551}, "sites": [["Gd", "4c", 0, 0.1306, 0.25], ["Co", "4c", 0, 0.4211, 0.25], ["H", "4c", 0, 0.923, 0.25], ["H", "8f", 0, 0.3183, 0.0116]]}}, "values": {"formation_energy_eV_per_atom": -0.508, "energy_above_hull_meV_per_atom": 31, "cohesive_energy_eV_per_atom": 3.66, "band_gap_eV": 0.13, "gap_is_direct": false, "least_direct_gap_eV": 0.56, "density_g_per_cm3": 7.54, "volume_Å3_per_atom": 9.65, "magnetic_order": "antiferromagnetic", "kind_of_order_is_decided_in_this_method": true, "net_moment_μB_per_formula_unit": 0.0, "dimensions_of_bonding": 3, "is_polar": false, "nearest_neighbours_Å": {"Co–H": 1.6, "Gd–H": 2.28}, "neighbours": {"Gd": "9 H (4 at 2.28, 1 at 2.34 and 4 at 2.37 Å), 7 Co (4 at 3.02, 2 at 3.04 and 1 at 3.23 Å) and 4 Gd at 3.75 Å", "Co": "4 H (2 at 1.60 and 2 at 1.88 Å), 2 Co at 2.92 Å and 7 Gd (4 at 3.02, 2 at 3.04 and 1 at 3.23 Å)", "H1": "2 Co at 1.88 Å (177° apart) and 3 Gd (1 at 2.34 and 2 at 2.37 Å)", "H2": "1 Co at 1.60 Å and 3 Gd (2 at 2.28 and 1 at 2.37 Å)"}, "lowest_mixture_of_other_formulas": [{"formula": "GdH3", "space_group": "P-3c1", "share_of_atoms": 0.8, "formation_energy_eV_per_atom": -0.674, "structure_is_from": "the Materials Project"}, {"formula": "Co", "share_of_atoms": 0.2}], "energy_above_that_mixture_meV_per_atom": 31}, "notes_on_the_results": {"notes": ["Through its 9 H, Gd shares edges with 8 Gd and 5 Co, and corners with 2 Gd and 2 Co. Through its 4 H, Co shares edges with 5 Gd, and corners with 2 Gd and 2 Co (Co–H–Co 177°).", "The formation energy is relative to ferromagnetic hcp Gd, ferromagnetic fcc Co (lower in r²SCAN than its usual form) and H₂ molecules.", "The relaxed crystal is itself among the listed phases, one from OQMD.", "In its magnetic order, a distortion strains the crystal by up to 0.3%, which is averaged out in the structure that is given.", "Calculated moments can open a gap as narrow as this crystal's in one that is really a metal, as r²SCAN's do in TaSe₂, though a real gap may also be wider."]}, "run_times": {"relaxation_and_ground_state": ["The learned potential PET-OMat, first guess at the structure, which DFT may not use (10 atoms): 15 s on 4 vCPUs (Intel Xeon).", "r²SCAN single point, 8 runs (10 atoms, spin-polarised): from 15 s (120 k-points) to 57 s (480 k-points, light settings) on 4 vCPUs (Intel Xeon), summing to 4.1 min.", "r²SCAN single point, 18 runs (spin-polarised): from 4 s (20 atoms, 240 k-points, light settings) to 28 s (20 atoms, 288 k-points, light settings) on 16 vCPUs, summing to 3.5 min.", "r²SCAN relaxation, 3 runs (spin-polarised): from 20 s (10 atoms, 900 k-points, 4 steps) to 34 s (20 atoms, 200 k-points, 6 steps) on 16 vCPUs (Intel Xeon), summing to 86 s.", "r²SCAN single point with band energies, 4 runs (20 atoms, 200 k-points, spin-polarised): from 10 s (bands at 30 k-points) to 17 s (bands at 15 k-points) on 16 vCPUs, summing to 56 s.", "Together these used 1.8 vCPU-hours."]}}